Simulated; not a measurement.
{"title": "Electromigration barriers: the W adatom on W(110)", "crystal": {"formula": "W", "structure": "bcc", "space group": "Im-3m (229)", "r²SCAN conventional cell's edges in Å, and its angles": [3.169, 3.169, 3.169, 90.0, 90.0, 90.0]}, "face": "An ideal cut, bare and relaxed, with no search for a reconstruction. Of the 3 densest lattice planes that were compared, this has the lowest r²SCAN surface energy, as the mean of a cut's two sides.", "method": "Plane-wave PAW DFT, in a periodic slab of 75 atoms, 8.9 Å thick, with its lowest layers held, about 15 Å of vacuum and a dipole correction, at the perfect crystal's lattice at 0 K, with no spin–orbit coupling or zero-point energy. The learned potential PET-MAD proposed the starting structures, and gives none of the values. Structures and vibrations are r²SCAN's, without spin, with 0.25 eV of Gaussian smearing and k-points about 0.23 Å⁻¹ apart. Energies are single points on an interpolated mesh that is twice as fine, extrapolated from 0.15 eV of smearing to none, each with a search for lower electronic and magnetic states at 0.30 Å⁻¹. PBEsol and RPBE take those structures, scaled to their own volumes of the crystal. The smooth cutoff's middle is 360 eV in r²SCAN and 360 eV in the others.", "lab_check": "This method missed its lab check. The main method differed from 11 measured barriers of a metal's own adatom, on faces of Al, Cu, Ir, Rh and W, by 22% on average (9 too high), and gave no value for 1 more. Our limit for passing is 20%. Vacancies, formation energies and compounds' faces are unchecked.", "our_tests": "In r²SCAN, on pure metals, larger slabs moved 47 defects' easiest barriers on average by 5% of their mean size (0.29 eV at most, and 8 by over 10%), their formation energies by 10% (0.22 eV, and 22), and 39 activation energies by 4% (0.28 eV, and 7). Denser k-points moved barriers and activation energies by under 1% on average, and δD's prefactor by up to twofold. Compounds' faces weren't tested so. A search can miss a lower form or route. ", "about": "As this defect travels it carries 1 W atom with it. A migration barrier is the highest saddle of the lowest route found on which the defect advances without end, over the lowest form that has the same atoms, which needn't lie on that route. How much it carries depends on its number too, so the activation energy adds its formation energy, with atoms taken from or given to the bulk. δD is its number per area in equilibrium, with its vibrations' entropy, times its diffusion coefficient and an atom's volume, on a terrace with no steps or thermal expansion. Neither δD nor the activation energy is given where it forms for under 0.15 eV in this slab, since a face with so cheap a defect wouldn't stay as it was cut. Rates are from classical harmonic transition-state theory, with the forms in equilibrium with each other, and are poor for barriers under about 0.15 eV. All methods use r²SCAN's vibrations of all the free atoms, in which any mode under 0.5 THz counts as that, but for a saddle's unstable one. Diffusion is that of a walk on the listed hops. A hop with no prefactor of its own takes that of r²SCAN's limiting one, and a form with no vibrations of its own takes the entropy of r²SCAN's lowest. The walk's count of parallel paths can be threefold off. The temperatures stand for a working chip, an accelerated test and the hottest step in making its wiring, at zero pressure. The current's force isn't calculated here. Lengths are in Å, volumes in Å³, charges in e and moments in μB. Bader charges are rough, and are left out where the program found their basins unstable.", "search": {"about": "The potential tried the extra atom's hops, alone and in exchange with a neighbour. The defect could have at most two further misplaced atoms or empty sites, within about 5 Å, and no deeper than 1.6 Å. It sought no saddle over 7 eV. r²SCAN screened the likely hops by single points, and refined the lowest routes by climbing-image elastic bands.", "on the potential": {"forms": 1, "elastic bands": 38}, "in r²SCAN": {"single points": 3, "relaxations": 1, "elastic bands": 1}}, "formation energy of its lowest form, eV": {"r²SCAN": 1.31, "PBEsol": 1.39, "RPBE": 1.13, "spread": "0.26 eV, or 20% of their mean size"}, "supercell": [[0.9148, -10.3499, 0.0], [10.0629, 2.5875, 0.0], [0.0, 0.0, 24.0]], "top layers of the clean face, in r²SCAN": {"W": {"mean Bader charge": -0.07}}, "forms, with energies over each method's lowest": [{"form": 1, "energy, eV": {"r²SCAN": 0.0, "PBEsol": 0.0, "RPBE": 0.0}, "in r²SCAN": {"parts": [{"part": "W adatom", "height over the top": 1.84, "straight beneath": "W, 4.0 down", "neighbours": {"W": "2 at 2.44, 2 at 2.79"}, "Bader charge": -0.22}], "structure": {"elements, in order": "W76", "positions": [[2.7444, -7.7624, 6.5], [3.6592, -6.4687, 8.7408], [1.8296, -5.1749, 6.5], [2.7444, -3.8812, 8.7408], [0.9148, -2.5875, 6.5], [1.8296, -1.2937, 8.7408], [0.0, 0.0, 6.5], [1.8296, -9.0561, 8.7408], [5.4888, -7.7624, 6.5], [6.4037, -6.4687, 8.7408], [4.574, -5.1749, 6.5], [5.4888, -3.8812, 8.7408], [3.6592, -2.5875, 6.5], [4.574, -1.2937, 8.7408], [2.7444, 0.0, 6.5], [4.574, -9.0561, 8.7408], [8.2333, -7.7624, 6.5], [9.1481, -6.4687, 8.7408], [7.3185, -5.1749, 6.5], [8.2333, -3.8812, 8.7408], [6.4037, -2.5875, 6.5], [7.3185, -1.2937, 8.7408], [5.4888, 0.0, 6.5], [6.4037, 1.2937, 8.7408], [10.0629, -5.1749, 6.5], [0.9148, -6.4687, 8.7408], [9.1481, -2.5875, 6.5], [10.0629, -1.2937, 8.7408], [8.2333, 0.0, 6.5], [9.1481, 1.2937, 8.7408], [2.746, -7.7603, 10.9764], [3.682, -6.4366, 13.1937], [2.7656, -7.7326, 15.3976], [1.825, -5.1726, 10.982], [2.7429, -3.8693, 13.2294], [1.8108, -5.1638, 15.3983], [0.9196, -2.5898, 10.982], [1.8198, -1.2976, 13.2298], [0.9337, -2.5986, 15.3984], [-0.0014, -0.0021, 10.9764], [1.8297, -9.0562, 13.2022], [-0.0211, -0.0299, 15.3974], [5.4927, -7.7661, 10.982], [6.4154, -6.4662, 13.2293], [5.5057, -7.7765, 15.3985], [4.5737, -5.1754, 10.9849], [5.495, -3.8727, 13.2348], [4.5716, -5.1785, 15.3706], [3.6598, -2.5873, 10.9842], [4.56, -1.2838, 13.2438], [3.6608, -2.5751, 15.4047], [2.7461, -0.0012, 10.9845], [4.5744, -9.0456, 13.2298], [2.7104, 0.0241, 15.5157], [8.2295, -7.7588, 10.982], [9.1478, -6.4793, 13.2297], [8.2165, -7.7483, 15.3984], [7.3185, -5.1744, 10.9842], [8.2474, -3.8912, 13.2437], [7.3297, -5.1693, 15.4047], [6.4037, -2.5875, 10.9841], [7.3125, -1.3024, 13.2348], [6.4037, -2.5875, 15.3953], [5.4888, -0.0006, 10.9842], [6.392, 1.2912, 13.2293], [5.4777, -0.0056, 15.4047], [10.0613, -5.1738, 10.9845], [0.9248, -6.4649, 13.2298], [10.097, -5.1991, 15.5156], [9.1476, -2.5877, 10.9842], [10.0645, -1.3056, 13.2293], [9.1466, -2.5999, 15.4047], [8.2336, 0.0005, 10.9849], [9.1254, 1.2615, 13.1936], [8.2358, 0.0035, 15.3705], [0.9145, 1.2938, 17.2249]]}}}], "hops, with energies likewise": [{"hop": 1, "from form": 1, "to form": 1, "moves": ["W goes 2.74 Å"], "saddle, eV": {"r²SCAN": 0.96, "PBEsol": 0.97, "RPBE": 0.93}, "r²SCAN Vineyard prefactor from form 1, THz": 2.8}], "directions": {"along [001]": {"the hops in one period of r²SCAN's route, each in some orientation and sense": [1], "limiting hop": {"r²SCAN": 1, "PBEsol": 1, "RPBE": 1}, "migration barrier, eV": {"r²SCAN": 0.96, "PBEsol": 0.97, "RPBE": 0.93, "spread": "0.05 eV, or 5% of their mean size"}, "activation energy, with its formation, eV": {"r²SCAN": 2.27, "PBEsol": 2.36, "RPBE": 2.06, "spread": "0.30 eV, or 14% of their mean size"}, "rates": {"r²SCAN unstable mode, i THz": 2.1, "r²SCAN Vineyard prefactor from form 1, in the fixed cell, THz": 2.8, "log10 of the passages over one such saddle each way, per second, over the number of defects in the lowest form": {"100 °C": {"r²SCAN": -0.6, "PBEsol": -0.7, "RPBE": -0.1, "spread": 0.6}, "300 °C": {"r²SCAN": 4.0, "PBEsol": 3.9, "RPBE": 4.3, "spread": 0.4}, "400 °C": {"r²SCAN": 5.2, "PBEsol": 5.2, "RPBE": 5.5, "spread": 0.3}}}, "log10 of the defect's own diffusion coefficient at 300 °C, in cm²/s": {"r²SCAN": -11.3, "PBEsol": -11.4, "RPBE": -11.0}, "log10 of δD, in cm³/s": {"100 °C": {"r²SCAN": -40.8, "PBEsol": -42.0, "RPBE": -37.9, "spread": 4.1}, "300 °C": {"r²SCAN": -30.1, "PBEsol": -30.9, "RPBE": -28.3, "spread": 2.6}, "400 °C": {"r²SCAN": -27.2, "PBEsol": -27.8, "RPBE": -25.6, "spread": 2.2}}, "limiting saddle, in r²SCAN": {"moving atoms": [{"element": "W", "off the straight line": 0.05, "neighbours": {"W": "2 at 2.39, 2 at 3.12"}, "Bader charge": -0.17}], "structure": {"elements, in order": "W76", "positions": [[2.7444, -7.7624, 6.5], [3.6592, -6.4687, 8.7408], [1.8296, -5.1749, 6.5], [2.7444, -3.8812, 8.7408], [0.9148, -2.5875, 6.5], [1.8296, -1.2937, 8.7408], [0.0, 0.0, 6.5], [1.8296, -9.0561, 8.7408], [5.4888, -7.7624, 6.5], [6.4037, -6.4687, 8.7408], [4.574, -5.1749, 6.5], [5.4888, -3.8812, 8.7408], [3.6592, -2.5875, 6.5], [4.574, -1.2937, 8.7408], [2.7444, 0.0, 6.5], [4.574, -9.0561, 8.7408], [8.2333, -7.7624, 6.5], [9.1481, -6.4687, 8.7408], [7.3185, -5.1749, 6.5], [8.2333, -3.8812, 8.7408], [6.4037, -2.5875, 6.5], [7.3185, -1.2937, 8.7408], [5.4888, 0.0, 6.5], [6.4037, 1.2937, 8.7408], [10.0629, -5.1749, 6.5], [0.9148, -6.4687, 8.7408], [9.1481, -2.5875, 6.5], [10.0629, -1.2937, 8.7408], [8.2333, 0.0, 6.5], [9.1481, 1.2937, 8.7408], [2.7402, -7.7572, 10.9823], [3.651, -6.4594, 13.2394], [2.7208, -7.834, 15.4822], [1.8296, -5.1749, 10.99], [2.7365, -3.8796, 13.2543], [1.8296, -5.1749, 15.432], [0.9191, -2.5927, 10.9823], [1.8085, -1.3036, 13.2222], [0.9384, -2.5158, 15.4821], [-0.0031, 0.0024, 10.9765], [1.8507, -9.0463, 13.2222], [-0.0927, -0.0125, 15.3859], [5.4879, -7.7609, 10.9825], [6.4027, -6.4585, 13.2273], [5.4781, -7.7787, 15.3702], [4.5695, -5.1751, 10.9912], [5.4851, -3.8819, 13.2359], [4.5525, -5.1895, 15.4042], [3.6579, -2.5896, 10.988], [4.5788, -1.2992, 13.2248], [3.6861, -2.5898, 15.4278], [2.7475, -0.0024, 10.9765], [4.5985, -9.0305, 13.1802], [2.8371, 0.0125, 15.3859], [8.2285, -7.7565, 10.9751], [9.1433, -6.4632, 13.2248], [8.1809, -7.7505, 15.4015], [7.317, -5.1721, 10.9821], [8.237, -3.8805, 13.2359], [7.3087, -5.1692, 15.3979], [6.4052, -2.5903, 10.9821], [7.3195, -1.3039, 13.2273], [6.4134, -2.5932, 15.3978], [5.4936, -0.006, 10.9751], [6.4036, 1.2938, 13.2174], [5.5412, -0.0119, 15.4015], [10.0643, -5.1728, 10.988], [0.9227, -6.4702, 13.2543], [10.036, -5.1726, 15.4278], [9.1526, -2.5873, 10.9913], [10.0711, -1.303, 13.2394], [9.1696, -2.5728, 15.4043], [8.2342, -0.0015, 10.9825], [9.1236, 1.2681, 13.1802], [8.244, 0.0163, 15.3701], [1.3722, -0.0001, 17.2758]]}}}, "across [001]": {"the hops in one period of r²SCAN's route, each in some orientation and sense": [1], "limiting hop": {"r²SCAN": 1, "PBEsol": 1, "RPBE": 1}, "energies and rates": "the same as along [001]", "log10 of the defect's own diffusion coefficient at 300 °C, in cm²/s": {"r²SCAN": -11.0, "PBEsol": -11.1, "RPBE": -10.7}, "log10 of δD, in cm³/s": {"100 °C": {"r²SCAN": -40.5, "PBEsol": -41.7, "RPBE": -37.6, "spread": 4.1}, "300 °C": {"r²SCAN": -29.8, "PBEsol": -30.6, "RPBE": -27.9, "spread": 2.7}, "400 °C": {"r²SCAN": -26.9, "PBEsol": -27.5, "RPBE": -25.3, "spread": 2.2}}}}, "repeated in a wider and thicker slab of 126 sites, with no vibrations": {"formation energy, eV": {"r²SCAN": 1.39, "PBEsol": 1.49, "RPBE": 1.23}, "migration barrier, eV": {"along [001]": {"r²SCAN": 0.93, "PBEsol": 0.94, "RPBE": 0.89}, "across [001]": {"r²SCAN": 0.93, "PBEsol": 0.94, "RPBE": 0.89}}}, "for reference, copper's adatom on (111), calculated alike": {"migration barrier, eV": {"r²SCAN": 0.05, "PBEsol": 0.05, "RPBE": 0.05}, "activation energy, with its formation, eV": {"r²SCAN": 0.94, "PBEsol": 0.99, "RPBE": 0.75}}, "run_times": ["r²SCAN relaxation of the crystal, and its stresses in each functional, in the DFT code (1 atoms): 14 s on 16 vCPUs (AMD EPYC).", "r²SCAN relaxation of the clean face in the DFT code, 2 runs (5 to 6 atoms): 5 to 7 s each on 16 vCPUs (AMD EPYC).", "r²SCAN relaxation, 4 runs (75 to 127 atoms): 9 to 15 s each on one H200.", "r²SCAN single point, with a search for lower electronic states, in the DFT code, 6 runs (75 to 127 atoms): 23 to 45 s each on one H200.", "PBEsol single point, with a search for lower electronic states, in the DFT code, 6 runs (75 to 127 atoms): 14 to 25 s each on one H200.", "RPBE single point, with a search for lower electronic states, in the DFT code, 6 runs (75 to 127 atoms): 18 to 31 s each on one H200.", "r²SCAN vibrations in the DFT code (75 atoms): 16 s on one H100.", "search for forms and paths on a learned potential, 2 runs (76 to 127 atoms): 123 to 254 s each on 16 vCPUs (Intel Xeon).", "r²SCAN single points on proposed structures in the DFT code, 2 runs (76 to 127 atoms): 12 to 13 s each on one H200.", "r²SCAN climbing-image elastic band in the DFT code, 2 runs (76 to 127 atoms): 38 to 48 s each on one H200.", "r²SCAN vibrations in the DFT code, 2 runs (76 atoms): 85 to 152 s each on one H200."]}